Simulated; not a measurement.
{"formula": "NaCa2PuF8", "space_group": "I4/mmm", "property": "electric field gradients and quadrupole couplings", "method": {"name": "r²SCAN+U (U = 1 eV on Pu)", "program": "dft", "known_error": "In our tests on 74 crystals, none a known magnet or with a U, 83 quadrupole couplings lay typically 10% from the measured ones, but small ones can be far off, and in four salts with nearly degenerate d orbitals Fe's Mössbauer splittings were mostly 1.6 to 3 times too large."}, "notes": ["The gradients are for atoms at rest. Vzz is the tensor's principal value of largest size. A coupling is the size of eQVzz/h, for the isotope's tabulated quadrupole moment Q (Stone, IAEA, INDC(NDS)-0833, 2021).", "Spin–orbit coupling is left out, which can move the gradients at and beside Pu. In our tests it moved some heavy elements' by next to nothing, and Bi's in Bi₂Se₃ by over half.", "The remaining notes are on the crystal's structure and ground state.", "With spin–orbit coupling a gap in r²SCAN+U is usually too narrow, so it needn't be nearer the real one than the gap without.", "r²SCAN+U can choose the wrong magnetic order, or give one to a crystal that really has none."], "caution": "Some of these results are doubtful; see the notes after them.", "structure": {"cell": {"a": 5.495, "c": 11.047}, "sites": [["Na", "2a", 0, 0, 0], ["Ca", "4d", 0, 0.5, 0.25], ["Pu", "2b", 0, 0, 0.5], ["F", "16m", 0.2463, 0.2463, 0.3721]], "relaxed_in": "r²SCAN+U (U = 1 eV on Pu)", "starting_structure": "a calculated one, made by putting other elements into a structure from the Materials Project or the Crystallography Open Database and relaxing it with the learned potential PET-OMat"}, "values": {"sites": {"Na": {"Vzz_1e21_V_per_m2": 0.22, "asymmetry": 0.39, "Vzz_axis": "at 83° to its shortest bond (to F)", "isotope": "23Na", "quadrupole_coupling_size_MHz": 0.547, "highest_NQR_line_MHz": 0.281}, "Ca": {"Vzz_1e21_V_per_m2": 0.31, "asymmetry": 0.34, "isotope": "43Ca", "quadrupole_coupling_size_MHz": 0.302, "highest_NQR_line_MHz": 0.064}, "Pu": {"Vzz_1e21_V_per_m2": null}, "F": {"Vzz_1e21_V_per_m2": 1.57, "asymmetry": 0.92}}}, "ground_state": {"method": "r²SCAN+U", "program": "dft", "energy_above_hull_meV_per_atom": 6, "magnetic_order": "ferromagnetic", "kind_of_order_is_decided_in_this_method": false}, "notes_on_the_results": {"notes": ["In 10²¹ V/m², Vzz comes out as −14.3 (asymmetry 0.71) at Pu. That isn't given as a value, since the f shell may be partly filled, and this calculation can't be relied on for which of its orbitals are filled.", "The gradients are those of the magnetic state, whose order, uneven filling of the orbitals or slight distortion can give a site a gradient or an asymmetry that the structure's symmetry forbids. Where it makes a site's atoms differ, the largest is given. Vzz runs from −1.51 to +1.57 at F. An NQR line leaves out the hyperfine field of that order, which would split it.", "Where the asymmetry is near 1, Vzz's sign and axis say little.", "The remaining notes are on the crystal's structure and ground state.", "The ground state's moments on plutonium are the spins alone, without the orbital moments that spin–orbit coupling brings. The real moments on plutonium, and their order, may be quite different, or they may vanish.", "The magnetic order is undecided, since the lowest states are too close to rank with confidence.", "An order of the f orbitals strains the crystal by up to 0.6% and shifts atoms by up to 0.02 Å, which is averaged out in the structure that is given.", "The electrons with a U may settle in several states, and this is the lowest that a search found in this cell."]}, "run_times": {"this_property": ["r²SCAN+U single point with electric field gradients (12 atoms, 256 k-points, spin-polarised): 22 s on 16 vCPUs (AMD EPYC)."]}}